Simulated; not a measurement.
{"material": "amorphous Al₇₀Ta₃₀ oxide", "family": "amorphous high-κ oxides", "design": {"base": "Al", "second": "Ta", "second_percent": 30, "third": null, "third_percent": 0, "fourth": null, "fourth_percent": 0, "nitrogen": 0}, "nominal_atomic_percent": {"Al": 25.0, "O": 64.29, "Ta": 10.71}, "method": "One cell of this glass, which learned potentials quenched from the melt and DFT then relaxed. One cell's values scatter about the glass's. Springs kept the hot anions from pairing. So fast a quench leaves more disorder than a real glass has, and the composition may really crystallise or unmix. VASP then calculated the cells in r²SCAN+rVV10 at one k-point, without spin. A cell counts as relaxed if no force is over 0.15 eV/Å. A learned potential proposes how the ions follow a strain or a field, and directions in which it slides are pinned. That can leave one cell's modulus a fifth too high. The moduli are Voigt's averages, an upper bound. Neighbours are counted within 1.32 times the cation's usual distance to its three nearest anions, and their means are over the cations. The mean bond length averages each kind of bond's median. The formation energy is from the elements' crystals and molecules, whose runs had their own cutoff and k-meshes, with no correction. The electrons' responses are plain r²SCAN's. The spectrum is of independent electrons on a finer mesh, with the empty bands raised by HSE06's shift. Tauc's line is fitted where α is 30,000 to 200,000 per cm, and no gap is given where it ends well below the cells' lowest transitions. The index is at 633 nm, from ε∞ in a finite field, with that spectrum's dispersion.", "check_against_measurements": {"summary": "Against measurements on dense films and bulk glasses of oxides and oxynitrides, this method's mean error, and its root-mean-square error in a change, were: density 1% low and 5% (45 cases); Young's modulus 18% low and 21% (29 cases); index 1% high and 3% (34 cases); dielectric constant κ 3% low and 37% (76 cases); Tauc gap 13% low and 23% (31 cases, and 1 with no value). Over amorphous materials of all sorts, they were 1% high and 2% for 50 bond lengths, and 1% high and 13% for 53 coordination numbers. No formation energy or thermal conductivity was compared.", "properties": {"density": {"bar": "met", "least_change_taken_as_resolved": "12%"}, "Young's modulus": {"bar": "missed, with an error in a change of 21% (23% among films), against a bar of 11% and 64% for predicting no change", "least_change_taken_as_resolved": "26%"}, "refractive index": {"bar": "missed, with an error in a change of 4.1% among films, against a bar of 3.5% and 19% for predicting no change", "least_change_taken_as_resolved": "7%"}, "dielectric constant κ": {"bar": "missed, with an error in a change of 37% (45% among films), against a bar of 15% and 90% for predicting no change", "least_change_taken_as_resolved": "57%"}, "Tauc gap": {"bar": "missed, with an error in a change of 23%, against a bar of 9% and 39% for predicting no change", "least_change_taken_as_resolved": "26%"}, "mean bond length": {"bar": "missed, with an error in a change of 2.7% among films, against a bar of 2% and 22% for predicting no change", "least_change_taken_as_resolved": "4%"}, "mean coordination number": {"bar": "missed, with an error in a change of 13% (15% among films), against a bar of 10% and 69% for predicting no change", "least_change_taken_as_resolved": "17%"}}}, "atoms_in_the_cell": {"Al": 25, "O": 65, "Ta": 11}, "density_g_per_cm3": 5.129, "youngs_modulus_gpa": 125.427, "mean_coordination": 4.889, "mean_bond_length_angstrom": 1.865, "formation_energy_ev_per_atom": -3.124, "bulk_modulus_gpa": 78.967, "shear_modulus_gpa": 50.769, "failures": [], "structure_from_the_learned_potential": {"cubic_cell_side_angstrom": 10.63, "positions_angstrom": {"Al": [[10.374, 9.831, 8.696], [7.548, 4.719, 10.169], [5.5, 8.098, 2.849], [9.787, 6.163, 1.338], [8.63, 0.704, 6.489], [2.792, 7.092, 2.434], [4.063, 2.479, 5.905], [4.69, 7.579, 7.662], [5.262, 5.119, 5.655], [8.204, 1.802, 9.255], [3.307, 4.141, 3.252], [8.539, 10.333, 0.662], [3.855, 8.492, 5.245], [6.939, 2.371, 5.206], [1.426, 7.769, 7.806], [3.097, 6.416, 10.299], [7.17, 8.377, 5.88], [9.8, 8.031, 5.729], [7.412, 9.786, 8.492], [0.447, 3.388, 2.032], [5.001, 0.46, 3.66], [2.751, 1.627, 1.162], [7.863, 10.118, 3.788], [7.368, 3.797, 7.499], [2.398, 10.261, 3.026]], "O": [[4.589, 5.772, 7.185], [3.659, 0.886, 2.531], [1.072, 8.676, 9.349], [8.536, 8.733, 4.644], [5.302, 1.513, 5.142], [8.582, 0.033, 2.34], [9.656, 2.582, 2.686], [4.203, 2.802, 7.709], [2.072, 5.208, 6.3], [2.413, 1.917, 5.82], [3.998, 4.012, 4.949], [10.105, 10.115, 10.579], [0.89, 0.602, 8.591], [4.188, 7.574, 9.475], [0.178, 8.86, 6.945], [4.096, 7.487, 3.753], [6.465, 0.837, 8.736], [9.779, 2.689, 9.372], [3.321, 3.352, 1.647], [5.3, 2.627, 0.098], [3.618, 4.677, 9.814], [2.251, 6.319, 8.67], [8.392, 7.307, 6.635], [1.54, 3.406, 3.55], [7.338, 3.946, 1.289], [8.859, 8.597, 8.882], [8.868, 5.932, 10.368], [7.95, 0.93, 4.775], [8.084, 1.433, 0.362], [3.871, 6.061, 1.273], [7.725, 5.361, 8.152], [6.291, 1.335, 2.693], [0.004, 6.471, 7.887], [7.124, 9.567, 10.526], [4.734, 8.743, 1.408], [1.826, 8.59, 2.72], [8.888, 0.361, 8.373], [0.064, 6.743, 4.955], [6.545, 5.964, 4.812], [2.307, 5.681, 3.454], [6.125, 8.474, 8.478], [10.306, 0.896, 6.046], [8.036, 2.36, 6.772], [1.053, 2.269, 0.815], [1.077, 0.626, 3.655], [6.628, 6.932, 2.287], [8.922, 5.716, 2.833], [4.392, 10.446, 9.747], [5.189, 4.57, 2.764], [6.163, 9.534, 3.691], [1.946, 10.488, 1.151], [5.424, 8.118, 6.047], [3.038, 8.097, 6.846], [10.522, 3.696, 5.352], [6.171, 3.749, 6.243], [1.987, 7.298, 0.682], [7.21, 3.263, 9.163], [7.508, 9.904, 6.702], [10.086, 7.898, 1.355], [2.98, 1.795, 9.99], [3.61, 10.014, 4.435], [0.37, 4.948, 1.351], [1.583, 3.484, 8.265], [6.005, 5.488, 10.394], [7.402, 3.425, 3.838]], "Ta": [[4.924, 4.425, 0.873], [0.921, 8.913, 0.721], [4.788, 1.698, 9.25], [0.921, 2.175, 9.468], [0.782, 1.885, 4.965], [8.973, 6.768, 8.474], [7.875, 2.184, 2.194], [7.153, 5.318, 3.134], [5.295, 8.965, 10.288], [0.966, 5.144, 4.837], [2.97, 4.707, 7.997]]}}, "structure_relaxed_by_dft": {"cubic_cell_side_angstrom": 10.625, "positions_angstrom": {"Al": [[10.376, 9.831, 8.68], [7.653, 4.615, 10.29], [5.493, 8.083, 2.828], [9.774, 6.19, 1.376], [8.603, 0.697, 6.483], [2.782, 7.091, 2.422], [3.972, 2.451, 5.873], [4.681, 7.583, 7.654], [5.265, 5.102, 5.666], [8.206, 1.78, 9.302], [3.301, 4.126, 3.257], [8.563, 10.307, 0.69], [3.859, 8.494, 5.233], [6.9, 2.38, 5.24], [1.422, 7.791, 7.781], [3.053, 6.452, 10.257], [7.165, 8.372, 5.907], [9.787, 8.043, 5.741], [7.423, 9.776, 8.51], [0.443, 3.36, 2.065], [5.01, 0.467, 3.633], [2.729, 1.607, 1.149], [7.842, 10.087, 3.794], [7.38, 3.783, 7.522], [2.437, 10.247, 2.999]], "O": [[4.583, 5.783, 7.176], [3.687, 0.883, 2.489], [1.082, 8.681, 9.339], [8.513, 8.73, 4.666], [5.262, 1.525, 5.121], [8.626, 10.62, 2.375], [9.787, 2.469, 2.924], [4.151, 2.802, 7.677], [2.065, 5.205, 6.257], [2.309, 1.967, 5.745], [4.014, 4.003, 4.93], [10.121, 10.132, 10.563], [0.882, 0.617, 8.553], [4.181, 7.589, 9.466], [0.161, 8.889, 6.958], [4.092, 7.49, 3.74], [6.469, 0.84, 8.765], [9.763, 2.703, 9.39], [3.274, 3.333, 1.652], [5.306, 2.643, 0.082], [3.577, 4.728, 9.793], [2.248, 6.347, 8.624], [8.39, 7.319, 6.65], [1.545, 3.428, 3.548], [7.655, 3.874, 1.364], [8.855, 8.587, 8.891], [8.901, 5.916, 10.393], [7.893, 0.931, 4.747], [8.147, 1.414, 0.42], [3.853, 6.12, 1.245], [7.768, 5.348, 8.12], [6.313, 1.326, 2.659], [0.013, 6.474, 7.859], [7.134, 9.574, 10.53], [4.714, 8.757, 1.404], [1.835, 8.589, 2.687], [8.883, 0.36, 8.378], [0.104, 6.809, 4.95], [6.514, 5.935, 4.773], [2.326, 5.678, 3.432], [6.126, 8.471, 8.484], [10.252, 0.873, 5.961], [8.01, 2.335, 6.776], [1.021, 2.252, 0.828], [1.109, 0.6, 3.6], [6.619, 6.918, 2.261], [8.931, 5.781, 2.9], [4.368, 10.463, 9.729], [5.216, 4.532, 2.68], [6.148, 9.531, 3.657], [1.975, 10.477, 1.108], [5.422, 8.121, 6.044], [3.033, 8.118, 6.83], [10.48, 3.752, 5.335], [6.177, 3.756, 6.27], [1.904, 7.245, 0.669], [7.242, 3.256, 9.189], [7.486, 9.908, 6.715], [10.037, 7.933, 1.366], [2.97, 1.831, 9.976], [3.624, 10.013, 4.41], [0.32, 4.933, 1.434], [1.546, 3.518, 8.279], [6.104, 5.378, 10.499], [7.408, 3.409, 3.865]], "Ta": [[4.792, 4.444, 0.814], [0.913, 8.911, 0.721], [4.783, 1.709, 9.233], [0.91, 2.174, 9.463], [0.673, 1.893, 4.843], [8.982, 6.747, 8.491], [7.964, 2.125, 2.311], [7.162, 5.3, 3.107], [5.291, 8.983, 10.281], [0.932, 5.171, 4.782], [2.931, 4.721, 7.928]]}}, "run_times": ["melt and quench on the learned potential PET-MAD-S 1.6, 4 runs (100 to 101 atoms): 6,204 to 6,573 s each on 4 vCPUs (AMD EPYC).", "r²SCAN+rVV10 relaxation in VASP, 6 runs (100 to 101 atoms): 258 to 634 s each on 16 vCPUs (AMD EPYC, Intel Xeon).", "r²SCAN response to a field in VASP, 4 runs (100 to 101 atoms): 658 to 1,404 s each on 16 vCPUs (AMD EPYC, Intel Xeon).", "r²SCAN+rVV10 force constants in VASP, 4 runs (100 to 101 atoms): 365 to 832 s each on 16 vCPUs (AMD EPYC, Intel Xeon).", "r²SCAN+rVV10 elastic constants in VASP, 6 runs (100 to 101 atoms): 589 to 1,358 s each on 16 vCPUs (AMD EPYC).", "HSE06 levels in VASP, 4 runs (100 to 101 atoms): 77 to 255 s each on 16 vCPUs (AMD EPYC, Intel Xeon).", "r²SCAN optical spectrum in VASP, 4 runs (100 to 101 atoms): 444 to 946 s each on 16 vCPUs (AMD EPYC, Intel Xeon).", "melt and quench on the learned potential PET-MAD-S 1.6 (with VASP's single points, to correct its pressure), 2 runs (101 atoms): 3,114 to 3,318 s each on 4 vCPUs (Intel Xeon)."]}